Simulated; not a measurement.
{"formula": "SrMg2Sb2", "space_group": "P-3m1", "property": "surface energy and band edges", "of": {"face": "(0 0 0 1)", "termination": "Mg, with Sb at 0.90 Å beneath it as cut"}, "method": {"name": "r²SCAN+rVV10 on a slab, with HSE06 for the band edges that are marked so", "program": "dft", "known_error": "In our tests on ten faces, ionisation energies were on average 0.4 eV off in HSE06 and 0.8 in r²SCAN, and up to 1.1 and 1.7 too low (MgO), and seven faces' affinities 0.3 and 0.4 eV off on average, and up to 0.9 and 1.2; the surface energy is untested."}, "notes": ["The cut breaks 10.4 Mg–Sb (2.90 Å) bonds per nm², besides 15.6 Mg–Mg (3.37 Å) contacts, for the two new faces together.", "The slab is bare and stoichiometric. A learned potential (PET-OMat) chose its cut and starting positions, from which r²SCAN+rVV10 relaxed it, with its middle held. A reconstruction may have been missed.", "The remaining notes are on the crystal's structure and ground state.", "The gap in r²SCAN+rVV10 is typically 20 to 30% too narrow, by our tests.", "With spin–orbit coupling a gap in r²SCAN+rVV10 is usually too narrow, so it needn't be nearer the real one than the gap without."], "values": {"surface_energy_J_per_m2": 0.66, "ionisation_energy_eV": 4.04, "electron_affinity_eV": 2.73, "ionisation_energy_hse06_eV": 4.12, "electron_affinity_hse06_eV": 2.62, "gap_at_face_eV": 1.31, "tensile_surface_stress_averaged_over_directions_N_per_m": 0.3, "outer_atoms_move_out_from_slab_middle_A": {"Mg": -0.23}}, "structure": {"cell": {"a": 4.708, "c": 7.821}, "sites": [["Sr", "1a", 0, 0, 0], ["Mg", "2d", "1/3", "2/3", 0.3723], ["Sb", "2d", "1/3", "2/3", 0.7429]], "relaxed_in": "r²SCAN+rVV10", "starting_structure": "a measured one from the Crystallography Open Database", "slab": {"atoms": 15, "thickness_A": 23.5, "surface_cell": {"a": 4.71, "b": 4.71, "gamma": 120.0}}}, "ground_state": {"method": "r²SCAN+rVV10", "program": "dft", "energy_above_hull_meV_per_atom": 0, "magnetic_order": "none"}, "notes_on_the_results": {"notes": ["The values leave out spin–orbit coupling, which takes the crystal's gap from 1.31 to 1.10 eV, and can move both band edges."]}, "run_times": {"this_property": ["The learned potential PET-OMat, first guess at the structure, which DFT may not use (5 atoms): 8 s on 4 vCPUs (AMD EPYC).", "The learned potential PET-OMat, screening and relaxations of candidate slabs, 3 runs (at most 128 atoms): from 17 s (1 face) to 2.6 min (12 faces) on 16 vCPUs, summing to 3.4 min.", "r²SCAN+rVV10 relaxation in a fixed cell, 7 runs (cell with vacuum): from 7 s (15 atoms, 16 k-points, 2 steps) to 85 s (80 atoms, 4 k-points, 4 steps) on 16 vCPUs (AMD EPYC), summing to 4.2 min.", "r²SCAN+rVV10 relaxation in a fixed cell (10 atoms, 16 k-points, cell with vacuum, 4 steps): 7 s on 4 vCPUs (AMD EPYC).", "r²SCAN+rVV10 single point, 8 runs (cell with vacuum): from 13 s (20 atoms, 15 k-points) to 69 s (80 atoms, 6 k-points) on 16 vCPUs (AMD EPYC), summing to 3.9 min.", "r²SCAN+rVV10 single point, 8 runs: from 4 s (5 atoms, 100 k-points) to 10 s (20 atoms, 9 k-points, cell with vacuum) on 4 vCPUs (AMD EPYC), summing to 49 s.", "r²SCAN+rVV10 single point with band energies, 4 runs (cell with vacuum): from 9 s (15 atoms, 25 k-points, bands at 12 k-points) to 2.4 min (80 atoms, 6 k-points, bands at 12 k-points) on 16 vCPUs (AMD EPYC), summing to 4.0 min.", "r²SCAN+rVV10 single point with band energies, 2 runs (5 atoms, bands at 1 k-point): 3 s (75 k-points) and 4 s (144 k-points) on 4 vCPUs (AMD EPYC).", "HSE06 single point with band energies (5 atoms, 144 k-points, bands at 1 k-point): 10 s on 16 vCPUs (AMD EPYC).", "HSE06 single point, 3 runs (cell with vacuum): from 27 s (10 atoms, 9 k-points) to 18 min (30 atoms, 6 k-points) on 16 vCPUs (AMD EPYC), summing to 23 min.", "HSE06 single point, unfinished (60 atoms, 4 k-points, cell with vacuum): 5.0 h on 32 vCPUs (AMD EPYC).", "Together these used 171 vCPU-hours.", "These runs were for 4 cuts of its faces together."]}}